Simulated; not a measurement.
{"formula": "Rb2NaPuBr6", "space_group": "P2_1/c", "property": "magnetic ordering temperature, exchange couplings and magnons", "method": {"name": "r²SCAN+U (U = 1 eV on Pu) fit to collinear orders' energies, with a classical Monte Carlo", "program": "The DFT code and UppASD 6.0.2", "known_error": "Our tests had too few crystals with such spins to give its error."}, "notes": ["These values belong to the calculated collinear order, which may well not be the real one, and another order would have others.", "The couplings are from the energies of collinear orders, with the relaxed crystal held. 13 runs were made, in cells of up to 40 atoms. The k-meshes have 8 to 18 points.", "The Curie–Weiss temperature is much rougher than an ordering temperature, and can have the wrong sign where couplings compete.", "With the same couplings, quantum spins S would have mean-field and Curie–Weiss temperatures (S + 1)/S times as large as these classical ones.", "With a U the couplings and magnons may still be too strong. Classical spins order too low, which can hide that in the temperature.", "The remaining notes are on the crystal's structure and ground state.", "With spin–orbit coupling a gap in r²SCAN+U is usually too narrow, so it needn't be nearer the real one than the gap without.", "r²SCAN+U can choose the wrong magnetic order, or give one to a crystal that really has none."], "caution": "Some of these results are doubtful; see the notes after them.", "values": {"curie_temperature_K": null}, "structure": {"cell": {"a": 7.772, "b": 8.193, "c": 13.663, "beta": 124.3}, "sites": [["Rb", "4e", 0.2267, 0.0709, 0.7498], ["Na", "2a", 0, 0, 0], ["Pu", "2d", 0.5, 0, 0.5], ["Br", "4e", 0.1545, 0.1949, 0.4551], ["Br", "4e", 0.2655, 0.7051, 0.4568], ["Br", "4e", 0.3371, 0.0177, 0.2511]], "relaxed_in": "r²SCAN+U (U = 1 eV on Pu)", "starting_structure": "a calculated one from the Alexandria database"}, "ground_state": {"method": "r²SCAN+U", "program": "dft", "energy_above_hull_meV_per_atom": 10, "magnetic_order": "ferromagnetic", "kind_of_order_is_decided_in_this_method": false}, "notes_on_the_results": {"notes": ["Because of the f moments of Pu, none of the figures below is given as a value.", "They are fitted to E = −Σ J e·e over pairs of unit vectors, so a positive J favours parallel spins. There are 4 couplings, out to 8.2 Å, which take in those of longer bonds. The fit misses the energies by 0.00 meV per spin, where those energies span 0.10 meV per spin. The spins are Pu 5.0 μB, by the orders' net moments. Spin–orbit coupling is left out, and the functional describes the f moments of Pu badly, so what follows may be far from the truth.", "The chief couplings in meV, each with the first atom's number of such neighbours: Pu–Pu +0.01 (2 at 7.77 Å), +0.02 (4 at 7.97 Å), 0.00 (4 at 8.00 Å), +0.01 (2 at 8.19 Å).", "All of one atom's couplings add up to: Pu +0.14 meV.", "In the model this order is stable against every small turn, so no spiral, canting or other order lies lower.", "In a classical Monte Carlo (UppASD) it orders at 0.40 K, against 0.52 K in mean field. The Curie–Weiss temperature is +0.52 K for these classical spins.", "Magnons, by UppASD's linear spin-wave theory without anisotropy: their band is 0.08 meV wide, and the stiffness D of ħω = Dq² is 0.53 meV Å², the geometric mean of three principal values that run from 0.30 to 0.79. That is an exchange stiffness A of 0.00 pJ/m.", "The remaining notes are on the crystal's structure and ground state.", "The ground state's moments on plutonium are the spins alone, without the orbital moments that spin–orbit coupling brings. The real moments on plutonium, and their order, may be quite different, or they may vanish.", "The magnetic order is undecided, since the lowest states are too close to rank with confidence. The spins lie 7.8 Å or more apart and hardly couple, so they would be paramagnetic at all but the lowest temperatures."]}, "run_times": {"this_property": ["r²SCAN+U single point, 13 runs (spin-polarised): from 35 s (20 atoms, 18 k-points) to 2.5 min (40 atoms, 8 k-points) on 16 vCPUs, summing to 17 min.", "UppASD, classical Heisenberg Monte Carlo temperature scan with the model's ground state and spin waves (2 spins and 12 couplings per cell, supercells of some thousands of spins): 21 s on 16 vCPUs (AMD EPYC).", "Together these used 4.6 vCPU-hours."]}}